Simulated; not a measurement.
{"material": "amorphous Ta₈₇La₇Hf₆ oxide", "nominal_atomic_percent": {"Hf": 1.76, "La": 2.06, "O": 70.59, "Ta": 25.59}, "how_its_cells_were_made": "The learned potential PET-MAD-S 1.6 cooled 6 melts of about 102 atoms (starting temperature 4100 to 4500 K) at 90 to 99 K/ps, with its pressure corrected to DFT's, to 45% of their starting temperature, and then to 300 K in a few ps. VASP, in r²SCAN+rVV10 without spin, then relaxed each glass's atoms and volume at 0 K. Springs kept the hot anions from pairing. So fast a quench leaves more disorder than a real glass has, and the composition may really crystallise or unmix.", "cells": 6, "density": {"method": "The volume that VASP's r²SCAN+rVV10 gave after the learned potential's quench.", "known_error": "It was 4% from the measured density (root mean square) in 45 oxide glasses and dense films.", "g_per_cm3": 7.67}, "thermal_conductivity": {"method": "Calculated by the harmonic theory of Allen and Feldman, in r²SCAN+rVV10 without spin, by our plane-wave PAW DFT code. That relaxed each cell's atoms again at its volume, to 0.003 eV/Å, and found its force constants by perturbation theory, at 500 eV and Γ. They were interpolated to 4×4×4 wavevectors, with the long-ranged forces of the Born charges. A mode's diffusivity sums its couplings to the others by the heat flux, and we gave that sum's delta function a Gaussian's standard deviation of 1 to 1.1 meV, which is four spacings of the lower half of the modes. The modes have Bose–Einstein statistics, and the structure is frozen at every temperature. Anharmonicity, the long free paths of sound waves, any electrons' heat and a film's interfaces are left out.", "known_error": "It usually reads low, and it failed its check on films. For about 55 bulk oxide glasses at room temperature, it gave a median 0.8 of the measured value, and 0.65 to 1.1 for eight in ten. About a quarter of those were measured as diffusivities, which we multiplied by our own heat capacities. For 19 oxide and nitride films the median was 0.8 too, but that range was 0.5 to 1.6, and it predicted the changes between one laboratory's films no better than assuming none. In–Zn and In–Ga–Zn oxides read 0.45 to 0.75, and no oxide of Hf or Zr could be checked. Other temperatures are nearly unchecked, and the cold values can be much lower still, as Si₃N₄'s was at 100 K.", "numerical_tests": "In tests on three to fourteen oxide cells each, other k-points, a higher cutoff or HSE06 moved the value at 300 K by under 2%. Twice the atoms moved Al₂O₃'s by 2%, and SiO₂'s by −1 ± 8%. VASP's force constants, with our own sum, agreed within 3% in two cells.", "cautions": ["Some of these results are doubtful; see the notes after them."], "at_300_k_w_per_m_k": 0.675, "its_standard_error_over_the_cells": 0.02, "by_cell_at_300_k_w_per_m_k": {"1": 0.75, "2": 0.615, "3": 0.684, "4": 0.687, "5": 0.649, "6": 0.665}, "thermal_diffusivity_at_300_k_mm2_per_s": 0.302, "by_temperature_w_per_m_k": {"100 K": 0.357, "150 K": 0.477, "200 K": 0.564, "250 K": 0.627, "300 K": 0.675, "400 K": 0.737, "500 K": 0.774, "600 K": 0.796}, "notes_on_the_results": {"cautions": ["In cells 1, 2, 4 and 5, some interpolated modes away from Γ are imaginary, and are left out."]}}, "minimum_thermal_conductivity": {"method": "Cahill and Pohl's formula, for comparison, with the speeds of sound from Voigt's averages of VASP's r²SCAN+rVV10 elastic constants. For those a learned potential proposed how the ions follow a strain.", "known_error": "For about 75 oxides and nitrides, the value at 300 K was a median 1.0 times the measured one, and 0.7 to 1.6 for eight in ten. Such cells' Young's moduli average about a fifth under the measured ones, so the speeds are probably a tenth low.", "longitudinal_and_transverse_speeds_km_per_s": [3.84, 2.14], "at_300_k_w_per_m_k": 0.74, "at_high_temperature_w_per_m_k": 0.79}, "thermodynamics": {"method": "Our harmonic sums over the same r²SCAN+rVV10 modes of our DFT code, at constant volume.", "known_error": "They weren't checked against measurements. They leave out anharmonicity, expansion, the glass transition and the configurational entropy.", "heat_capacity_j_per_g_k": {"100 K": 0.129, "150 K": 0.187, "200 K": 0.232, "250 K": 0.266, "300 K": 0.291, "400 K": 0.325, "500 K": 0.345, "600 K": 0.358}, "vibrational_entropy_at_300_k_j_per_k_and_mole_of_atoms": 20.7, "zero_point_energy_mev_per_atom": 70.6}, "vibrations": {"method": "Our sums over the same harmonic r²SCAN+rVV10 modes and Allen–Feldman diffusivities of our DFT code, with the cells pooled. A participation ratio is 1 where all atoms share a mode's energy equally.", "known_error": "They weren't checked against measurements. In four cells of various glasses, VASP's wavenumbers agreed within about 5 cm⁻¹ (root mean square). So small a cell describes the lowest band poorly, and overstates a localised mode's participation ratio.", "columns": ["per cent of the modes", "their mean diffusivity in mm²/s", "per cent of the conductivity at 300 K", "their mean participation ratio at Γ", "per cent of the infrared intensity at Γ, by the Born charges of every cell"], "by_wavenumber_per_cm": {"0 to 100": [11.7, 0.491, 25.4, 0.25, 0.9], "100 to 200": [18.2, 0.314, 24.5, 0.34, 5.0], "200 to 300": [16.0, 0.272, 17.2, 0.38, 13.3], "300 to 400": [13.5, 0.279, 13.4, 0.35, 14.5], "400 to 500": [11.6, 0.203, 7.3, 0.25, 12.4], "500 to 600": [7.7, 0.198, 3.9, 0.18, 15.6], "600 to 700": [8.7, 0.234, 4.3, 0.21, 22.6], "700 to 800": [4.1, 0.214, 1.5, 0.18, 9.5], "800 to 900": [4.4, 0.318, 1.8, 0.21, 3.4], "900 to 1000": [3.8, 0.195, 0.8, 0.13, 2.7], "1000 to 1100": [0.4, 0.031, 0.0, 0.05, 0.1]}}, "dielectric_response": {"method": "Perturbation theory in r²SCAN+rVV10 by our DFT code, on a shifted 2×2×2 mesh, with the ions' part from the harmonic modes at Γ. One soft mode can dominate that part in a cell, so these are medians over every cell.", "known_error": "These weren't themselves checked against measurements. In 356 oxide cells both constants were a median 2% above those of a method in VASP, whose static constant erred by about 25% against measured oxides. That one was 1.6 to 1.8 times too high for five of nine films with much La or Zr, and only 0.4 to 0.6 of the four highest measured constants, those of Nb₂O₅, SrTa₂O₆, LaLuO₃ and a bismuth borate.", "electronic_dielectric_constant": 4.28, "static_dielectric_constant": 20.2, "mean_born_charges_e": {"Hf": 5.4, "La": 4.57, "O": -2.49, "Ta": 6.11}}, "run_times": ["r²SCAN+rVV10 relaxation, perturbation theory with a field and Allen–Feldman sums in our DFT code, 6 runs (99 to 102 atoms): 560 to 694 s each on 16 vCPUs (AMD EPYC)."]}